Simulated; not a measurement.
{"formula": "Ge", "space_group": "Fd-3m", "property": "Bader charges", "method": {"name": "r²SCAN, with Bader's analysis of the density", "program": "our DFT code", "known_error": "In our tests on over 100 crystals, our DFT code's and VASP's mean charges of an element differed by 0.01 e in the median, and by about 0.3 e at most, in perchlorates, where our DFT code's match a calculation with all the electrons."}, "notes": ["A Bader charge is not an oxidation state: in a salt it's usually smaller, and in an alloy it also counts how the atoms share the space.", "Our own script averages the atoms' charges, and gives any maximum of the density on a bond between two like atoms of a non-metal or metalloid to those atoms."], "values": {"mean_charges_e": {"Ge": 0.0}, "mean_basin_volumes_Å3": {"Ge": 24.3}}, "structure": {"origin_choice": 2, "cell": {"a": 15.249}, "sites": [["Ge", "8a", 0.125, 0.125, 0.125], ["Ge", "32e", 0.2169, 0.2169, 0.2169], ["Ge", "96g", 0.0674, 0.0674, 0.3704]], "relaxed_in": "r²SCAN", "starting_structure": "a calculated one from the Materials Project"}, "ground_state": {"method": "r²SCAN", "program": "our DFT code", "energy_above_hull_meV_per_atom": 45, "magnetic_order": "none"}, "notes_on_the_results": {"notes": ["The basins leave out 7% of the cell, where the density is under 0.001 electrons per bohr³.", "The remaining notes are on the crystal's structure and ground state.", "Another structure of this formula, a measured one (COD 9011999) in space group Fd-3m too but with its atoms arranged differently, lies 44 meV per atom below the crystal.", "At its size, the gap in r²SCAN is typically 20 to 40% too narrow, by our tests, and can be under half the real one."]}, "run_times": {"this_property": ["Our DFT code, r²SCAN single point with Bader charges (34 atoms, 4×4×4 k-mesh): 17 s on 16 vCPUs (AMD EPYC)."]}}